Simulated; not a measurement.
{"formula": "Ti2TaP2", "space_group": "P4/mbm", "property": "optical response and colour of a metal", "method": {"name": "r²SCAN", "program": "dft", "known_error": "In our tests on 21 metals, its reflectance near 633 nm missed the measured one by 4 percentage points in the median, but by 19 to 28 in copper, TiN and AuAl₂, and in an earlier test by 38 in VN."}, "notes": ["The spectrum is that of independent particles, without local fields or spin–orbit coupling. The free electrons' damping isn't calculated, but taken as 0.1 eV. The transitions between bands are smeared by 0.1 eV, and their lifetimes, which would smooth peaks and dips, are left out.", "A reflectance is a flat surface's at normal incidence, and the colour is that of its mirror reflection in daylight. They and ε are means over polarisations. The film is free-standing and has that mean ε, and the sunlight is AM1.5G. The sphere is far smaller than the wavelength, and a value for a range is a mean over photon energy.", "The lowest plasmon is taken as the first energy at which ε₁ rises through zero with an ε₂ under 2, or under 5 if that zero is sharp. The strongest peak of energy loss can lie far higher. Over 8 eV ε₁ often grazes zero, so the plasmon can be many eV wide, and another zero could have counted. Its energy hasn't been tested against measurement."], "values": {"unscreened_plasma_energy_of_free_electrons_eV": 3.92, "least_unscreened_plasma_energy_over_polarisations_eV": 3.28, "polarisation_of_plasmon_and_onset": "across c", "lowest_plasmon_eV": 20.6, "interband_onset_eV": null, "reflectance_percent": {"450 nm": 47, "550 nm": 49, "633 nm": 55, "650 nm": 57}, "permittivity_at_633_nm": {"ε1": -3.3, "ε2": 17}, "interband_ε2": {"0.5 eV": 86, "0.75 eV": 47, "1 eV": 42, "1.25 eV": 38, "1.5 eV": 27, "2 eV": 16, "3 eV": 13, "5 eV": 9.8}, "plasmonic_quality_−ε1/ε2_at_633_nm": 0.2, "colour_CIELAB": {"L*": 76, "a*": 3, "b*": 4, "C*": 5}, "sunlight_absorbed_by_an_opaque_piece_percent": 41, "daylight_through_a_10_nm_film_percent": 28, "width_of_hyperbolic_range_eV": 0.0, "absorption_of_a_small_sphere_in_water_um2_per_um3": {"400 to 700 nm": 16, "700 to 1350 nm": 4.6}, "mean_interband_ε2_from_800_to_2500_nm": 44}, "structure": {"cell": {"a": 6.578, "c": 3.379}, "sites": [["Ti", "4g", 0.1565, 0.6565, 0], ["Ta", "2b", 0, 0, 0.5], ["P", "4h", 0.3591, 0.8591, 0.5]], "relaxed_in": "r²SCAN", "starting_structure": "a calculated one from the Alexandria database"}, "ground_state": {"method": "r²SCAN", "program": "dft", "energy_above_hull_meV_per_atom": 72, "magnetic_order": "none"}, "notes_on_the_results": {"notes": ["The free electrons' plasma energy is 3.92 eV (4.2 across c and 3.3 along c). The plasmon is given for light polarised across c, where the crystal conducts best. That polarisation's ε₁ first rises through zero at 2.30 eV, but with an ε₂ of 15 that is too damped to count as a plasmon. The lowest zero that is sharp, or has little loss, is the plasmon at 20.60 eV.", "Up to 8 eV, the mean ε₂ of the transitions between bands has a local peak of 13 at 6.0 eV. For light polarised across c, the ε₂ of the transitions between bands is already over 1 at 0.3 eV, the lowest energy that is looked at, so no onset is given. A clear window, in which it stays under 1 just above the plasmon, is looked for only where the plasmon lies under 5 eV.", "At 633 nm, depending on the polarisation, it reflects 53% across c and 58% along c, a contrast of 5 points.", "The absorption of a small sphere of it in water has no strong, clear peak between 0.5 and 5 eV, but rises to 41 μm² per μm³ by 5 eV. The sphere's plasmon needs ε₁ near −3.5 and a small ε₂.", "From 0.95 eV to 1.24 eV, ε₁ is negative for one polarisation and positive for another, and that is the widest of several such stretches. But to count as hyperbolic it has to be larger in size than ε₂ in both, and no such range is 0.05 eV wide. Within that stretch it comes nearest at 1.08 eV, where ε is −8.7 + 47i across c and 2.2 + 35i along c."]}, "run_times": {"this_property": ["r²SCAN single point with independent-particle optics (10 atoms, 400 k-points, 200-point k-mesh for the optics, 125 bands, k·p interpolation between the k-points): 68 s on 4 vCPUs (Intel Xeon)."]}}